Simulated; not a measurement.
{"series": "Guests as interstitials at the (211) twin boundary of CuAl2 (θ phase)", "what_changes": "the guest", "about": "These values are gathered from the members' own records, and the series may have further members that aren't given here. A pair of members is compared in the methods that have both. The methods disagree on it if two put it in opposite orders, each by more than any stated margin, and it's otherwise too close to tell if one is within that margin. Signs are counted likewise. A percentage is null where the mean size is within the margin. Agreement between methods doesn't show that they're right.", "quantities": [{"quantity": "segregation energy, in eV: the guest's lowest form at the boundary less its lowest in the bulk, so negative where it's bound", "methods_and_checks": ["r²SCAN relaxations, from a learned potential's search, with the other methods as single points on those structures, scaled to their own lattices. They're at 0 K, with one guest in a small periodic cell. A guest is kept to its named sort of site, in the bulk too, though it may prefer another. In our tests on 6 cases in conducting compounds, twice the area moved the lowest segregation energy by 0.03 eV on average (3% of the mean size, and at most 0.05 eV), and the change in the work of separation by 0.02 eV on average (2% of the mean size, and at most 0.03 eV). Harder searches on other potentials found a form over 0.05 eV lower, in the bulk or at the boundary, in 1 of 20 random cases, and on the faces in 1 of 20. The wider cells were of NiAl, RuAl and TiN, the searches were in those, ZrN and TaN, and neither had a silicide or an antisite. An added guest in a conducting compound has many forms. Too few measurements could be compared to pass or fail our segregation energies in conducting compounds. Against the only one, a loosely measured free energy in NiAl, r²SCAN bound the guest too strongly, by 438% of the measured size."], "members": [{"member": "H as an interstitial", "r²SCAN": -0.12, "PBEsol": -0.11, "RPBE": -0.05}, {"member": "B as an interstitial", "r²SCAN": -0.62, "PBEsol": -0.64, "RPBE": -0.53}, {"member": "C as an interstitial", "r²SCAN": -0.2, "PBEsol": -0.31, "RPBE": -0.14}, {"member": "N as an interstitial", "r²SCAN": -0.22, "PBEsol": -0.24, "RPBE": -0.24}, {"member": "O as an interstitial", "r²SCAN": -0.4, "PBEsol": -0.41, "RPBE": -0.39}, {"member": "F as an interstitial", "r²SCAN": -0.47, "PBEsol": -0.43, "RPBE": -0.38}], "agreement": {"margin": 0.05, "all methods": {"on_each_member's_sign": {"agree": 5, "disagree": 0, "too_close_to_tell": 1}, "on_each_pair's_order": {"agree": 13, "disagree": 1, "too_close_to_tell": 1}}, "PBEsol against r²SCAN": {"on_each_member's_sign": {"agree": 6, "disagree": 0}, "on_each_pair's_order": {"agree": 13, "disagree": 0, "too_close_to_tell": 2}, "mean_difference": -0.0183, "mean_absolute_difference_as_percent_of_the_mean_size": 10.3, "mean_absolute_difference_in_changes_between_members_as_percent_of_their_mean_size": 24.4}, "RPBE against r²SCAN": {"on_each_member's_sign": {"agree": 5, "disagree": 0, "too_close_to_tell": 1}, "on_each_pair's_order": {"agree": 13, "disagree": 0, "too_close_to_tell": 2}, "mean_difference": 0.05, "mean_absolute_difference_as_percent_of_the_mean_size": 16.7, "mean_absolute_difference_in_changes_between_members_as_percent_of_their_mean_size": 22.9}}}, {"quantity": "change in the ideal work of separation, in eV for each guest, when the boundary is parted into two free faces, with the guest in its lowest form on or just under either face", "methods_and_checks": ["r²SCAN relaxations, from a learned potential's search, with the other methods as single points on those structures, scaled to their own lattices. They're at 0 K, with one guest in a small periodic cell. A guest is kept to its named sort of site, in the bulk too, though it may prefer another. In our tests on 6 cases in conducting compounds, twice the area moved the lowest segregation energy by 0.03 eV on average (3% of the mean size, and at most 0.05 eV), and the change in the work of separation by 0.02 eV on average (2% of the mean size, and at most 0.03 eV). Harder searches on other potentials found a form over 0.05 eV lower, in the bulk or at the boundary, in 1 of 20 random cases, and on the faces in 1 of 20. The wider cells were of NiAl, RuAl and TiN, the searches were in those, ZrN and TaN, and neither had a silicide or an antisite. An added guest in a conducting compound has many forms. Too few measurements could be compared to pass or fail our changes to cohesion in conducting compounds. r²SCAN had the right sign for 0 of 2 guests that mechanical tests find to strengthen NiAl's boundaries, or for 2 of 2 with the guest left where the cut finds it. No other compound was checked."], "members": [{"member": "H as an interstitial", "r²SCAN": -0.53, "PBEsol": -0.52, "RPBE": -0.5}, {"member": "B as an interstitial", "r²SCAN": 0.25, "PBEsol": 0.29, "RPBE": 0.24}, {"member": "C as an interstitial", "r²SCAN": -0.18, "PBEsol": -0.1, "RPBE": -0.16}, {"member": "N as an interstitial", "r²SCAN": 0.31, "PBEsol": 0.28, "RPBE": 0.21}, {"member": "O as an interstitial", "r²SCAN": -0.2, "PBEsol": -0.24, "RPBE": -0.32}, {"member": "F as an interstitial", "r²SCAN": -0.94, "PBEsol": -1.02, "RPBE": -1.16}], "agreement": {"margin": 0.05, "all methods": {"on_each_member's_sign": {"agree": 6, "disagree": 0}, "on_each_pair's_order": {"agree": 13, "disagree": 0, "too_close_to_tell": 2}}, "PBEsol against r²SCAN": {"on_each_member's_sign": {"agree": 6, "disagree": 0}, "on_each_pair's_order": {"agree": 13, "disagree": 0, "too_close_to_tell": 2}, "mean_difference": -0.00333, "mean_absolute_difference_as_percent_of_the_mean_size": 11.6, "mean_absolute_difference_in_changes_between_members_as_percent_of_their_mean_size": 12.5}, "RPBE against r²SCAN": {"on_each_member's_sign": {"agree": 6, "disagree": 0}, "on_each_pair's_order": {"agree": 13, "disagree": 0, "too_close_to_tell": 2}, "mean_difference": -0.0667, "mean_absolute_difference_as_percent_of_the_mean_size": 20.7, "mean_absolute_difference_in_changes_between_members_as_percent_of_their_mean_size": 20.4}}}]}